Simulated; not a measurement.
{"formula": "HoPdZn", "space_group": "P-62m", "property": "shifts of the vibrations at Γ with pressure", "method": {"name": "harmonic modes at Γ, from force constants by perturbation theory in r²SCAN, in cells with 2% less and more volume, with the shape and atoms relaxed", "program": "Our DFT code, with our own scripts for the modes and their slopes", "known_error": "In our only test on a metal, Sb, the slope was nearly twice the measured one, while in 14 insulators without moments, half of 62 measured slopes, all under 10 cm⁻¹ per GPa, were met within 0.4."}, "notes": ["A Grüneisen parameter is −d ln ν/d ln V, and a slope is that times the frequency over the bulk modulus, both at zero pressure and 0 K.", "In our tests, two codes' Grüneisen parameters differed by up to 0.15 for lines above 170 cm⁻¹, and mostly by up to 0.4 for those from 90 to 150, and none under 90 was compared. For a line near 90 cm⁻¹ that pressure softens fast, they were −5.9 and −4.4.", "In our tests on 20 non-magnetic metals in r²SCAN, 1.5 times the k-points along each axis changed the highest line's Grüneisen parameter by 3% or less in 18, and by 10 and 14% in the other two.", "The k-points can move a metal's low modes far: in our tests a denser mesh raised one by half in one metal, and made a large imaginary one real in another.", "Our tests of these vibrations against measurement had no crystal with a partly filled 4f shell in the core.", "The remaining notes are on the crystal's structure and ground state.", "A real form can lie above another if it is made at high pressure or temperature. DFT can also misrank two forms, as r²SCAN puts rutile above anatase, and hcp Co above bcc.", "Ho is calculated as trivalent, with its 4f electrons held in the core, so their moment and levels are left out. Its PAW file is pslibrary's, regenerated with an added f projector that was set by agreement with VASP."], "caution": "Some of these results are doubtful; see the notes after them.", "values": {"highest_mode_slope_cm-1_per_GPa": 4.0, "highest_mode_gruneisen_parameter": 2.29, "least_gruneisen_parameter_of_modes_from_50_cm-1": 1.0, "modes": [{"frequency_cm-1": 68, "symmetry": "E′", "allowed_in": "Raman and infrared", "gruneisen_parameter": 1.8, "slope_cm-1_per_GPa": 1.2, "kinetic_energy_and_motion": "Ho 74%, Pd 22%"}, {"frequency_cm-1": 79, "symmetry": "E′", "allowed_in": "Raman and infrared", "gruneisen_parameter": 1.0, "slope_cm-1_per_GPa": 0.8, "kinetic_energy_and_motion": "Pd 57%, Zn 34%"}, {"frequency_cm-1": 83, "symmetry": "A1′", "allowed_in": "Raman", "gruneisen_parameter": 1.9, "slope_cm-1_per_GPa": 1.6, "kinetic_energy_and_motion": "Ho 85%"}, {"frequency_cm-1": 87, "symmetry": "E″", "allowed_in": "Raman", "gruneisen_parameter": 2.0, "slope_cm-1_per_GPa": 1.7, "kinetic_energy_and_motion": "Ho 100%"}, {"frequency_cm-1": 90, "symmetry": "A2″", "allowed_in": "infrared", "gruneisen_parameter": 1.2, "slope_cm-1_per_GPa": 1.1, "kinetic_energy_and_motion": "Pd 56%, Zn 27%, Ho 17%"}, {"frequency_cm-1": 105, "symmetry": "A2′", "allowed_in": "neither Raman nor infrared", "gruneisen_parameter": 1.9, "slope_cm-1_per_GPa": 2.0, "kinetic_energy_and_motion": "Ho 59%, Zn 41%"}, {"frequency_cm-1": 114, "symmetry": "A1″", "allowed_in": "neither Raman nor infrared", "gruneisen_parameter": 1.9, "slope_cm-1_per_GPa": 2.2, "kinetic_energy_and_motion": "Pd 100%"}, {"frequency_cm-1": 118, "symmetry": "E′", "allowed_in": "Raman and infrared", "gruneisen_parameter": 2.4, "slope_cm-1_per_GPa": 2.8, "kinetic_energy_and_motion": "Pd 70%, Ho 30%"}, {"frequency_cm-1": 127, "symmetry": "A2″", "allowed_in": "infrared", "gruneisen_parameter": 2.4, "slope_cm-1_per_GPa": 3.0, "kinetic_energy_and_motion": "Pd 69%, Ho 31%"}, {"frequency_cm-1": 129, "symmetry": "E′", "allowed_in": "Raman and infrared", "gruneisen_parameter": 2.4, "slope_cm-1_per_GPa": 3.1, "kinetic_energy_and_motion": "Pd 75%, Ho 24%"}, {"frequency_cm-1": 135, "symmetry": "E″", "allowed_in": "Raman", "gruneisen_parameter": 2.0, "slope_cm-1_per_GPa": 2.8, "kinetic_energy_and_motion": "Zn 100%"}, {"frequency_cm-1": 136, "symmetry": "E′", "allowed_in": "Raman and infrared", "gruneisen_parameter": 2.4, "slope_cm-1_per_GPa": 3.3, "kinetic_energy_and_motion": "Zn 78%"}, {"frequency_cm-1": 137, "symmetry": "A2′", "allowed_in": "neither Raman nor infrared", "gruneisen_parameter": 2.1, "slope_cm-1_per_GPa": 2.8, "kinetic_energy_and_motion": "Zn 59%, Ho 41%"}, {"frequency_cm-1": 155, "symmetry": "E′", "allowed_in": "Raman and infrared", "gruneisen_parameter": 2.6, "slope_cm-1_per_GPa": 4.1, "kinetic_energy_and_motion": "Zn 64%, Pd 36%"}, {"frequency_cm-1": 157, "symmetry": "A1′", "allowed_in": "Raman", "gruneisen_parameter": 2.1, "slope_cm-1_per_GPa": 3.3, "kinetic_energy_and_motion": "Zn 85%"}, {"frequency_cm-1": 175, "symmetry": "A2″", "allowed_in": "infrared", "gruneisen_parameter": 2.29, "slope_cm-1_per_GPa": 4.0, "kinetic_energy_and_motion": "Zn 54%, Pd 43%"}], "bulk_modulus_GPa": 100, "percent_change_of_axes_for_1_percent_of_volume": {"a": 0.3, "c": 0.4}}, "structure": {"cell": {"a": 7.216, "c": 3.809}, "sites": [["Ho", "3f", 0.4049, 0, 0], ["Pd", "1a", 0, 0, 0], ["Pd", "2d", "1/3", "2/3", 0.5], ["Zn", "3g", 0.7491, 0, 0.5]], "relaxed_in": "r²SCAN", "starting_structure": "a calculated one from the Materials Project"}, "ground_state": {"method": "r²SCAN", "program": "our DFT code", "energy_above_hull_meV_per_atom": 13, "magnetic_order_without_4f_moments": "none"}, "notes_on_the_results": {"notes": ["If it's really a metal, free electrons largely hide the infrared lines.", "A separate calculation of its harmonic spectrum, by frozen waves, found no imaginary mode at its own wavevectors.", "The remaining notes are on the crystal's structure and ground state.", "The crystal lies 13 meV per atom above another structure of this formula, one built by analogy with a form of YPdZn, in space group Pnma."]}, "run_times": {"this_property": ["Our DFT code, r²SCAN relaxation in a fixed cell, 7 runs (9 atoms, 637 k-points): from 16 s (1 step) to 28 s (3 steps) on 16 vCPUs (Intel Xeon), summing to 2.6 min.", "Our DFT code, r²SCAN DFPT Γ-point phonons with their ground state, 3 runs (9 atoms, 637 k-points): 18 to 24 min each on 16 vCPUs (Intel Xeon), summing to 65 min.", "Together these used 18 vCPU-hours."]}}